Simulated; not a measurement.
{"material": "amorphous Hf₄₀Ta₃₅La₂₅ oxide", "nominal_atomic_percent": {"Hf": 13.11, "La": 8.2, "O": 67.21, "Ta": 11.48}, "how_its_cells_were_made": "The learned potential PET-MAD-S 1.6 cooled 6 melts of about 101 atoms (starting temperature 4400 to 4500 K) at 96 to 99 K/ps, with its pressure corrected to DFT's, to 45% of their starting temperature, and then to 300 K in a few ps. VASP, in r²SCAN+rVV10 without spin, then relaxed each glass's atoms and volume at 0 K. Springs kept the hot anions from pairing. So fast a quench leaves more disorder than a real glass has, and the composition may really crystallise or unmix.", "cell": "Number 3 of 6. One cell's values scatter about the glass's.", "atoms_in_the_cell": {"Hf": 13, "La": 8, "O": 68, "Ta": 12}, "structure": {"method": "A learned potential's quench, last relaxed in r²SCAN+rVV10 by our DFT code.", "cubic_cell_side_angstrom": 11.055, "positions_angstrom": {"Hf": [[5.51, 6.45, 0.96], [1.87, 1.99, 2.63], [7.48, 9.18, 2.86], [10.3, 5.45, 7.02], [1.72, 3.19, 5.9], [10.5, 4.68, 0.83], [0.54, 5.15, 3.68], [7.89, 5.58, 3.76], [2.78, 4.73, 0.25], [9.66, 2.38, 3.66], [5.73, 0.76, 10.05], [8.6, 10.36, 8.96], [6.34, 10.83, 6.98]], "La": [[7.8, 7.49, 6.43], [10.51, 10.87, 5.9], [7.53, 4.84, 9.22], [4.3, 5.58, 4.65], [2.58, 10.98, 8.0], [7.36, 3.16, 5.98], [5.59, 3.1, 2.06], [11.02, 2.73, 8.87]], "O": [[5.86, 8.88, 6.59], [2.28, 1.61, 4.56], [7.78, 7.61, 3.98], [8.91, 6.39, 8.17], [6.75, 2.32, 11.03], [3.43, 8.76, 1.86], [10.37, 8.3, 6.1], [7.6, 10.96, 10.83], [0.48, 6.81, 8.29], [9.64, 0.95, 9.86], [9.15, 3.81, 7.76], [0.86, 4.16, 10.6], [4.98, 7.94, 4.38], [0.67, 8.81, 1.3], [5.91, 10.33, 2.71], [10.1, 6.61, 10.94], [1.17, 5.55, 1.68], [2.25, 4.18, 4.03], [9.09, 1.59, 5.35], [2.87, 7.37, 5.64], [11.01, 0.82, 3.35], [6.13, 5.42, 2.64], [9.91, 8.98, 10.14], [3.23, 4.26, 9.39], [4.63, 0.14, 0.48], [3.7, 8.49, 7.81], [7.92, 3.51, 3.69], [10.44, 0.18, 0.9], [4.33, 1.69, 8.99], [4.2, 1.37, 2.94], [8.45, 1.55, 2.14], [1.81, 9.58, 6.2], [4.96, 3.06, 4.58], [7.23, 0.9, 8.4], [9.23, 3.37, 10.93], [6.2, 1.03, 5.45], [4.76, 7.57, 10.45], [10.6, 10.55, 8.34], [0.52, 9.36, 3.96], [1.39, 0.99, 9.91], [1.45, 7.14, 3.48], [2.18, 0.19, 1.88], [1.92, 6.87, 10.81], [0.92, 1.52, 6.97], [5.48, 10.16, 8.88], [0.12, 3.2, 2.22], [3.36, 4.47, 6.59], [10.94, 3.53, 4.83], [4.31, 10.84, 6.46], [1.41, 9.31, 9.7], [6.12, 6.65, 8.13], [5.07, 4.68, 0.21], [3.6, 6.19, 1.68], [7.51, 8.57, 9.56], [3.76, 10.33, 4.22], [0.8, 4.18, 7.4], [9.13, 8.89, 1.58], [3.03, 3.17, 1.41], [9.05, 5.55, 5.46], [0.58, 6.08, 5.49], [6.82, 8.14, 1.22], [9.71, 5.4, 2.66], [7.56, 6.13, 0.11], [8.21, 9.97, 7.03], [5.93, 3.73, 7.89], [9.06, 10.2, 3.66], [6.54, 5.4, 5.33], [3.45, 2.06, 6.67]], "Ta": [[10.59, 10.11, 2.52], [4.04, 10.54, 2.18], [4.25, 1.29, 4.95], [4.12, 3.43, 8.01], [5.25, 8.16, 8.78], [0.99, 8.03, 5.32], [4.05, 8.9, 5.64], [8.4, 7.86, 0.05], [0.45, 7.61, 9.87], [2.02, 7.49, 1.7], [8.49, 1.56, 0.32], [0.2, 10.72, 10.26]]}}, "density": {"method": "The volume that VASP's r²SCAN+rVV10 gave after the learned potential's quench.", "known_error": "It was 4% from the measured density (root mean square) in 45 oxide glasses and dense films.", "g_per_cm3": 8.22}, "thermal_conductivity": {"method": "Calculated by the harmonic theory of Allen and Feldman, in r²SCAN+rVV10 without spin, by our plane-wave PAW DFT code. That relaxed the cell's atoms again at its volume, to 0.003 eV/Å, and found its force constants by perturbation theory, at 500 eV and Γ. They were interpolated to 4×4×4 wavevectors, with the long-ranged forces of the Born charges. A mode's diffusivity sums its couplings to the others by the heat flux, and we gave that sum's delta function a Gaussian's standard deviation of 1 meV, which is four spacings of the lower half of the modes. The modes have Bose–Einstein statistics, and the structure is frozen at every temperature. Anharmonicity, the long free paths of sound waves, any electrons' heat and a film's interfaces are left out.", "known_error": "It usually reads low, and it failed its check on films. For about 55 bulk oxide glasses at room temperature, it gave a median 0.8 of the measured value, and 0.65 to 1.1 for eight in ten. About a quarter of those were measured as diffusivities, which we multiplied by our own heat capacities. For 19 oxide and nitride films the median was 0.8 too, but that range was 0.5 to 1.6, and it predicted the changes between one laboratory's films no better than assuming none. In–Zn and In–Ga–Zn oxides read 0.45 to 0.75, and no oxide of Hf or Zr could be checked. Other temperatures are nearly unchecked, and the cold values can be much lower still, as Si₃N₄'s was at 100 K.", "at_300_k_w_per_m_k": 0.716, "along_x_y_and_z_at_300_k_w_per_m_k": [0.695, 0.707, 0.745], "by_temperature_w_per_m_k": {"100 K": 0.362, "150 K": 0.493, "200 K": 0.592, "250 K": 0.664, "300 K": 0.716, "400 K": 0.781, "500 K": 0.818, "600 K": 0.84}}, "dielectric_response": {"method": "Perturbation theory in r²SCAN+rVV10 by our DFT code, on a shifted 2×2×2 mesh, with the ions' part from the harmonic modes at Γ. One soft mode can dominate that part in a cell.", "known_error": "These weren't themselves checked against measurements. In 356 oxide cells both constants were a median 2% above those of a method in VASP, whose static constant erred by about 25% against measured oxides. That one was 1.6 to 1.8 times too high for five of nine films with much La or Zr, and only 0.4 to 0.6 of the four highest measured constants, those of Nb₂O₅, SrTa₂O₆, LaLuO₃ and a bismuth borate.", "electronic_dielectric_constant": 4.36, "static_dielectric_constant": 19.2, "mean_born_charges_e": {"Hf": 5.0, "La": 4.31, "O": -2.47, "Ta": 5.71}}, "run_times": ["r²SCAN+rVV10 relaxation, perturbation theory with a field and Allen–Feldman sums in our DFT code (101 atoms): 878 s on 16 vCPUs (AMD EPYC)."]}